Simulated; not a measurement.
{"formula": "Tl2Mn(SO4)2·6H2O", "space_group": "P2_1/c", "property": "Bader charges", "method": {"name": "r²SCAN+U+rVV10 (U = 1.7 eV on Mn), with Bader's analysis of the density", "program": "our DFT code", "known_error": "In our tests on over 100 crystals, our DFT code's and VASP's mean charges of an element differed by 0.01 e in the median, and by about 0.3 e at most, in perchlorates, where our DFT code's match a calculation with all the electrons."}, "notes": ["Sites are numbered by element in the order of the structure's list, and are given only where an element's atoms differ by 0.05 e or more.", "A Bader charge is not an oxidation state: in a salt it's usually smaller, and in an alloy it also counts how the atoms share the space.", "Our own script averages the atoms' charges, and gives any maximum of the density on a bond between two like atoms of a non-metal or metalloid to those atoms.", "The values leave out spin–orbit coupling.", "The remaining notes are on the crystal's structure and ground state.", "In our tests on oxides of divalent Mn or Ni, the gap in r²SCAN with a U was mostly too narrow, by up to 1.8 eV.", "With spin–orbit coupling a gap in r²SCAN+U+rVV10 is usually too narrow, so it needn't be nearer the real one than the gap without.", "r²SCAN+U+rVV10 can choose the wrong magnetic order, or give one to a crystal that really has none."], "caution": "The crystal's structure or ground state is in some doubt; see the notes after the results.", "structure": {"cell": {"a": 6.144, "b": 12.361, "c": 9.17, "beta": 106.44}, "sites": [["Tl", "4e", 0.3549, 0.1528, 0.6433], ["Mn", "2a", 0, 0, 0], ["H", "4e", 0.007, 0.694, 0.6509], ["H", "4e", 0.0698, 0.6016, 0.7759], ["H", "4e", 0.0964, 0.1258, 0.2598], ["H", "4e", 0.328, 0.0936, 0.2277], ["H", "4e", 0.335, 0.6517, 0.5229], ["H", "4e", 0.3564, 0.5631, 0.4065], ["S", "4e", 0.2623, 0.6297, 0.087], ["O", "4e", 0.0284, 0.1192, 0.8269], ["O", "4e", 0.0469, 0.6724, 0.1087], ["O", "4e", 0.1692, 0.1136, 0.1789], ["O", "4e", 0.2156, 0.5607, 0.9503], ["O", "4e", 0.3175, 0.5736, 0.5021], ["O", "4e", 0.383, 0.5637, 0.2215], ["O", "4e", 0.4111, 0.7214, 0.0735]], "relaxed_in": "r²SCAN+U+rVV10 (U = 1.7 eV on Mn)", "starting_structure": "a calculated one from the Materials Project"}, "values": {"mean_charges_e": {"Tl": 0.85, "Mn": 1.61, "H": 0.64, "S": 4.06, "O": -1.37}, "charges_of_unlike_sites_e": {"O1": -1.29, "O2": -1.42, "O3": -1.28, "O4": -1.42, "O5": -1.29, "O6": -1.42, "O7": -1.43}, "mean_basin_volumes_Å3": {"Tl": 30.1, "Mn": 10.2, "H": 1.6, "S": 3.6, "O": 16.9}}, "ground_state": {"method": "r²SCAN+U+rVV10", "program": "our DFT code", "energy_above_hull_meV_per_atom": 0, "magnetic_order": "ferromagnetic", "kind_of_order_is_decided_in_this_method": false}, "notes_on_the_results": {"notes": ["The remaining notes are on the crystal's structure and ground state.", "The crystal's strongest bonds, judged by their lengths, formed layers before its relaxation, and now form a three-dimensional network.", "The magnetic order is undecided, since the lowest states are too close to rank with confidence.", "The ground state's band edges weren't searched for again with spin–orbit coupling, so its gap with that may be too wide."]}, "run_times": {"this_property": ["Our DFT code, r²SCAN+U+rVV10 single point with Bader charges (62 atoms, 60 k-points, spin-polarised): 2.0 min on 16 vCPUs (AMD EPYC)."]}}